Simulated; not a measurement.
{"formula": "AuSn2As", "space_group": "R-3m", "property": "orbital make-up of the electronic states", "method": {"name": "r²SCAN, with Löwdin's projections of the states", "program": "our DFT code", "known_error": "In our tests on 61 crystals, our DFT code and VASP agreed within 0.05 eV on a centre and 1 point on a share nine times in ten, but another choice of orbitals often changes a share by 10 to 60% of itself, and typically moves a centre by 0.1 eV, or by 0.3 for an early metal's d and 0.7 for a metal's p."}, "notes": ["Our DFT code projects the states on free atoms' orbitals, made orthogonal by Löwdin's method, and our own script averages over energy, so counts and shares are approximate.", "A shell's centre is the mean energy of the middle 80% of its filled states, over all its element's atoms, and its marks are the means around their 10% and 90% points. Its count includes its share of the bonds, so a formally empty shell has one too.", "Energies are from the Fermi level, and states are counted down to −12 eV, or −17 for Sn 5s, Sn 5p, As 4s and As 4p. A shell may have gaps between its marks, so its centre is a mean and needn't be a level. Weight in a distant band can pull a mark far out, and the centre too.", "Densities of states are of both spins, and are converged to about 5%, except beside narrow peaks and in dips. Those at the Fermi level are averaged over about 0.1 eV, so beside a steep edge they take in its tail.", "The rest of the states lies in shells that aren't named, such as most elements' outer s, or in no orbital, as between the atoms. Most metals' empty p shells aren't projected on, so their neighbours' counts and shares take in part of that weight.", "These states are calculated without spin–orbit coupling, which would split Au 5d and Sn 5p."], "structure": {"cell": {"a": 3.963, "c": 20.638}, "sites": [["Au", "3a", 0, 0, 0], ["Sn", "6c", 0, 0, 0.2502], ["As", "3b", 0, 0, 0.5]], "relaxed_in": "r²SCAN", "starting_structure": "a calculated one from the Alexandria database"}, "values": {"filled_shells": {"Au 5d": {"electrons_per_atom": 9.6, "centre_eV": -4.82, "lower_mark_eV": -5.8, "upper_mark_eV": -3.7}, "Sn 5s": {"electrons_per_atom": 1.7, "centre_eV": -6.77, "lower_mark_eV": -10.1, "upper_mark_eV": -1.5}, "Sn 5p": {"electrons_per_atom": 2.3, "centre_eV": -3.64, "lower_mark_eV": null, "upper_mark_eV": -0.7}, "As 4s": {"electrons_per_atom": 1.7, "centre_eV": -10.76, "lower_mark_eV": -12.6, "upper_mark_eV": -5.1}, "As 4p": {"electrons_per_atom": 3.5, "centre_eV": -3.22, "lower_mark_eV": -7.5, "upper_mark_eV": -0.8}}, "states_at_the_fermi_level_per_eV_per_atom": 0.3, "mean_states_per_eV_per_atom_in_ranges_from_the_fermi_level": {"−1.5 to 0 eV": 0.42, "−0.3 to 0 eV": 0.33, "0 to 0.3 eV": 0.3, "0 to 1.5 eV": 0.38}, "shares_at_the_fermi_level_percent": {"Sn 5p": 50, "As 4p": 19, "Sn 5s": 14, "Au 5d": 5, "As 4s": 3, "the rest": 10}, "states_at_the_fermi_level_per_eV_per_atom_of_its_element": {"Au 5d": 0.061, "Sn 5s": 0.081, "Sn 5p": 0.3, "As 4s": 0.032, "As 4p": 0.22}}, "ground_state": {"method": "r²SCAN", "program": "our DFT code", "energy_above_hull_meV_per_atom": 21, "magnetic_order": "none"}, "notes_on_the_results": {"notes": ["Part of Sn 5p lies far down, among the s bands, which pull its lower mark down to −9.3 eV, so that isn't given as a value.", "Within 1.5 eV of the Fermi level the density of states, per eV and atom and averaged over about 0.1 eV, is highest (0.52) at −1.45 eV. Within 1.5 eV of the Fermi level it is lowest (0.30) at the Fermi level."]}, "run_times": {"this_property": ["Our DFT code, r²SCAN single point with density of states (4 atoms, 11×11×11 k-mesh, 19×19×19 k-mesh for the density of states): 11 s on 16 vCPUs (AMD EPYC)."]}}